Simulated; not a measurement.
{"formula": "NiGe2P3", "space_group": "Imm2", "property": "plasma frequency and Fermi velocity", "method": {"name": "r²SCAN", "program": "The DFT code and BoltzTraP2 26.3.1", "known_error": "In our tests on 28 metals, its plasma frequencies missed the measured ones by 13% in the median and were mostly too high, most of all in the magnets Fe and FeSn, at 1.7 and 2.6 times the measured."}, "notes": ["BoltzTraP2 interpolated the bands from 766 irreducible k-points. The sums over the Fermi surface are at 300 K, without spin–orbit coupling. The plasma frequency is Drude's, unscreened. All electrons are taken to have one mean free path λ, which isn't calculated. Correlations that make electrons heavier are left out."], "values": {"plasma_frequency_eV": 3.26, "rms_fermi_velocity_1e5_m_per_s": 5.42, "resistivity_times_mean_free_path_1e-16_ohm_m2": 26.8, "lowest_plasma_frequency_eV": 2.8, "highest_plasma_frequency_eV": 3.9, "resistivity_times_mean_free_path_along_best_axis_1e-16_ohm_m2": 18.3, "resistivity_times_mean_free_path_along_worst_axis_1e-16_ohm_m2": 39.7}, "structure": {"cell": {"a": 3.621, "b": 11.362, "c": 5.366}, "sites": [["Ni", "2a", 0, 0, 0], ["Ge", "4d", 0, 0.3363, 0.0108], ["P", "2b", 0, 0.5, 0.2765], ["P", "4d", 0, 0.1565, 0.233]], "relaxed_in": "r²SCAN", "starting_structure": "a calculated one from the Alexandria database"}, "ground_state": {"method": "r²SCAN", "program": "dft", "energy_above_hull_meV_per_atom": 31, "magnetic_order": "none"}, "notes_on_the_results": {"notes": ["The plasma frequency is 3.90 eV along a, 2.96 along c and 2.80 along b, with a root mean square of 3.26. On their own k-mesh, these sums have 0.25 states per eV and atom at the Fermi level.", "The resistivity times λ is 18.3 × 10⁻¹⁶ Ω m² along a, 31.1 along c and 39.7 along b, with a harmonic mean of 26.8."]}, "run_times": {"this_property": ["r²SCAN single point with band energies (6 atoms, 432 k-points, bands at 112 k-points): 16 s on 4 vCPUs (AMD EPYC).", "r²SCAN single point with band energies, 4 runs (6 atoms, 432 k-points): from 8 s (bands at 320 k-points) to 16 s (bands at 308 k-points) on 16 vCPUs (AMD EPYC), summing to 48 s.", "BoltzTraP2, band interpolation and Boltzmann transport, 3 runs (6 atoms, 3 bands): from 6 s (112 irreducible k-points) to 7 s (766 irreducible k-points) on 4 vCPUs (AMD EPYC), summing to 20 s.", "Together these used 15 vCPU-minutes."]}}